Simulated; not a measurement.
{"formula": "Y3AgAu2Zn2In", "space_group": "Amm2", "property": "Bader charges", "method": {"name": "r²SCAN, with Bader's analysis of the density", "program": "our DFT code", "known_error": "In our tests on over 100 crystals, our DFT code's and VASP's mean charges of an element differed by 0.01 e in the median, and by about 0.3 e at most, in perchlorates, where our DFT code's match a calculation with all the electrons."}, "notes": ["A Bader charge is not an oxidation state: in a salt it's usually smaller, and in an alloy it also counts how the atoms share the space.", "Our own script averages the atoms' charges, and gives any maximum of the density on a bond between two like atoms of a non-metal or metalloid to those atoms.", "Electrons between the atoms, as in an electride, count as an atom's unless the density has a maximum there.", "The values leave out spin–orbit coupling."], "structure": {"cell": {"a": 3.846, "b": 13.106, "c": 7.634}, "sites": [["Y", "2a", 0, 0, 0], ["Y", "4d", 0, 0.2085, 0.393], ["Ag", "2a", 0, 0, 0.6137], ["Au", "4e", 0.5, 0.1683, 0.0951], ["Zn", "4e", 0.5, 0.1312, 0.726], ["In", "2b", 0.5, 0, 0.3466]], "relaxed_in": "r²SCAN", "starting_structure": "a calculated one from the Open Quantum Materials Database"}, "values": {"mean_charges_e": {"Y": 1.73, "Ag": -0.9, "Au": -1.78, "Zn": -0.23, "In": -0.28}, "mean_basin_volumes_Å3": {"Y": 15.8, "Ag": 23.1, "Au": 29.4, "Zn": 19.1, "In": 24.7}}, "ground_state": {"method": "r²SCAN", "program": "our DFT code", "energy_above_hull_meV_per_atom": 7, "magnetic_order": "none"}, "run_times": {"this_property": ["Our DFT code, r²SCAN single point with Bader charges (9 atoms, 480 k-points): 56 s on 4 vCPUs (AMD EPYC)."]}}